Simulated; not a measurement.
{"material": "amorphous Ga₂₂Se₇₈", "nominal_atomic_percent": {"Ga": 22.0, "Se": 78.0}, "how_its_cells_were_made": "A learned potential (a NEP) cooled 6 melts of about 100 atoms (starting temperature 1200 K) at 0.7 K/ps, under 0.3 GPa, and another, PET-MAD, annealed them. VASP, in r²SCAN+rVV10 without spin, then relaxed each glass's atoms and volume at 0 K. The melts were cooled under a load, which was chosen to bring six trial glasses near their measured densities. So fast a quench leaves more disorder than a real glass has, and the composition may really crystallise or unmix.", "cell": "Number 4 of 6. One cell's values scatter about the glass's.", "atoms_in_the_cell": {"Ga": 22, "Se": 78}, "structure": {"method": "A learned potential's quench, last relaxed in r²SCAN+rVV10 by our DFT code.", "cubic_cell_side_angstrom": 14.169, "positions_angstrom": {"Ga": [[12.39, 12.94, 8.66], [4.18, 8.97, 7.58], [12.8, 9.23, 9.58], [10.28, 7.56, 2.39], [10.68, 10.53, 3.92], [4.13, 5.93, 11.75], [6.35, 8.76, 10.62], [0.93, 7.88, 7.23], [9.16, 3.11, 13.87], [5.46, 2.93, 13.97], [2.51, 6.46, 2.8], [13.72, 8.21, 3.56], [1.47, 11.27, 8.17], [10.07, 12.91, 0.7], [2.12, 4.07, 14.1], [12.26, 10.2, 0.53], [7.15, 5.25, 11.54], [7.34, 1.54, 10.81], [9.76, 10.97, 7.51], [14.03, 4.84, 5.17], [4.1, 3.11, 10.42], [13.76, 6.77, 0.05]], "Se": [[7.91, 3.81, 3.92], [1.22, 12.58, 0.76], [11.24, 8.73, 11.38], [3.88, 10.21, 0.87], [5.73, 5.32, 13.52], [3.56, 2.66, 1.12], [7.46, 13.13, 6.81], [9.93, 9.27, 0.62], [5.42, 5.1, 9.78], [1.82, 12.37, 12.68], [7.11, 11.05, 13.21], [10.48, 0.68, 2.0], [12.88, 10.48, 2.93], [6.87, 11.1, 10.87], [9.83, 8.42, 4.51], [0.11, 7.43, 9.42], [0.33, 0.86, 0.65], [5.06, 8.56, 13.99], [10.46, 1.89, 7.02], [6.16, 7.85, 2.74], [4.31, 9.75, 5.26], [10.37, 12.25, 5.5], [11.12, 8.97, 7.77], [2.31, 4.38, 11.62], [5.74, 0.05, 8.0], [3.31, 13.11, 1.96], [7.87, 13.44, 13.61], [11.27, 3.26, 8.74], [4.94, 12.35, 0.43], [7.39, 2.23, 0.98], [7.49, 5.31, 5.7], [13.04, 4.79, 13.01], [10.18, 12.5, 9.25], [2.24, 13.18, 5.04], [0.93, 10.05, 6.26], [5.71, 0.85, 4.31], [6.5, 9.2, 4.76], [7.93, 1.65, 4.75], [9.64, 8.23, 9.71], [2.04, 6.46, 0.36], [8.01, 7.47, 11.8], [1.12, 13.57, 7.13], [1.63, 1.07, 4.12], [8.72, 3.46, 11.47], [9.57, 4.95, 8.68], [9.95, 5.4, 14.17], [13.36, 0.91, 9.22], [12.53, 6.57, 2.19], [3.08, 6.88, 7.31], [9.6, 5.88, 6.55], [1.66, 0.41, 11.9], [0.48, 4.06, 7.43], [12.03, 3.85, 4.27], [12.99, 12.9, 6.32], [4.09, 8.39, 11.72], [2.62, 3.23, 6.93], [8.76, 13.89, 11.5], [11.07, 1.71, 14.12], [6.39, 12.85, 4.58], [13.55, 0.88, 11.54], [3.62, 10.82, 9.02], [8.56, 6.03, 1.77], [14.03, 3.53, 0.62], [1.82, 8.68, 3.18], [6.44, 8.2, 8.29], [2.97, 1.81, 8.76], [4.84, 6.06, 3.4], [9.08, 11.0, 2.01], [13.8, 0.62, 2.87], [5.17, 1.53, 11.93], [11.87, 12.22, 13.54], [13.69, 8.96, 13.28], [1.73, 4.43, 3.76], [12.17, 1.81, 5.42], [13.88, 11.38, 9.89], [7.03, 1.96, 8.48], [7.3, 10.65, 7.52], [13.31, 7.11, 5.7]]}}, "density": {"method": "The volume that VASP's r²SCAN+rVV10 gave after the learned potential's quench.", "known_error": "It was about 4% under the measured density in 32 chalcogenide glasses and films.", "g_per_cm3": 4.49}, "thermal_conductivity": {"method": "Calculated by the harmonic theory of Allen and Feldman, in r²SCAN+rVV10 without spin, by our plane-wave PAW DFT code. That relaxed the cell's atoms again at its volume, to 0.003 eV/Å, and found its force constants by perturbation theory, at 420 eV and Γ. They were interpolated to 4×4×4 wavevectors. The long-ranged forces of the Born charges are left out in this cell, where the filled and empty levels at that k-point, which may be a defect's, lie within 0.5 eV, and the levels there are smeared by 0.05 eV. A mode's diffusivity sums its couplings to the others by the heat flux, and we gave that sum's delta function a Gaussian's standard deviation of 0.38 meV, which is four spacings of the lower half of the modes. The modes have Bose–Einstein statistics, and the structure is frozen at every temperature. Anharmonicity, the long free paths of sound waves, any electrons' heat and a film's interfaces are left out.", "known_error": "It usually reads low, and it failed its check on changes. For about 35 chalcogenide glasses and films at room temperature, it gave a median of about 0.75 of the measured value, and 0.6 to 1.15 for eight in ten. Most bulk selenides read about 0.7, as did Ge₂Sb₂Te₅, the best-measured film, while one laboratory's films and two Te-rich glasses mostly read high. It followed the changes among bulk Ge–Ga–Se glasses, but among like tellurides it did worse than assuming none. Other temperatures are unchecked, and many such glasses soften or crystallise below 600 K.", "at_300_k_w_per_m_k": 0.161, "along_x_y_and_z_at_300_k_w_per_m_k": [0.158, 0.174, 0.151], "by_temperature_w_per_m_k": {"100 K": 0.146, "150 K": 0.154, "200 K": 0.158, "250 K": 0.16, "300 K": 0.161, "400 K": 0.162, "500 K": 0.163, "600 K": 0.163}}, "run_times": ["r²SCAN+rVV10 relaxation, perturbation theory and Allen–Feldman sums in our DFT code (100 atoms): 3,620 s on 16 vCPUs (AMD EPYC)."]}